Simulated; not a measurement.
{"film": "amorphous In–Ga–Zn oxide (In:Ga:Zn = 10:1:1)", "defect": "an oxygen vacancy", "method": "Plane-wave PAW DFT in VASP 6.6.1, with the potentials In_d, Ga_d_GW, Zn, O and H, at 450 eV, in a periodic amorphous cell of about 72 metal atoms, made self-consistent at the one k-point (¼, ¼, ¼). Each run begins with a rough one in PBEsol, which in a charged cell gives a BRMIX warning, as it starts from neutral atoms. Every run is a single point at a structure that r²SCAN relaxed in our DFT code, in a cell that a learned potential had quenched. A defect's structure is a minimum from a search about one site. It needn't be the lowest there, nor its charge the stable one. The cell has one defect for about 100 O, and a uniform background cancels any charge. Its O are matched to the perfect film's by the least movement, which also names any vacant site, and a distance from the defect is from the nearest of that site and its H. r²SCAN and LAK are meta-GGAs, and HSE06 is a screened hybrid. A shift is a core electron's binding energy, as XPS sees it, less its element's mean in the perfect cell. An initial-state shift has no hole, and is that of the depth of r²SCAN's 1s level, for the metals too. A shift with the hole comes from the cost in total energy of taking an electron from one atom's O 1s, In 3d, Ga 2p or Zn 2p shell and out of the cell, while the valence electrons relax, without spin, and the atoms and the other core electrons are held. That cost less the 1s level's depth is set against its mean over eight O, or two atoms of that metal, drawn at random from the perfect cell, and the difference is added to the initial-state shift. A defect's cell is aligned with the perfect one on the levels of the half of the atoms that lie furthest from the defect. The atoms described are any hydroxyl's O, the nearest metal to any H on metal and, where electrons are trapped, the nearby metal or pair of metals whose spheres gain most s electrons in r²SCAN. Beside an H, those must also match the metals that hold the electrons in our DFT code. If that leaves no O or no metal, the most changed one is added, which is that within 4 Å whose 1s level the defect moves most, up or down. In, Ga and Zn count as bonded to O within 2.65, 2.35 and 2.5 Å, and to H within 2.45, 2.2 and 2.25, and H to O within 1.3.", "film's_making": "The film is modelled by 7 cubic, periodic and stoichiometric cells of 177 atoms, with no surface and no hydrogen of their own. A learned potential cooled each from a melt, at 30 K/ps from 1,900 to 700 K, at no pressure. Most compositions were cooled more slowly, but those like this one then tend to crystallise. 1 more of this film's cells was dropped for beginning to crystallise. r²SCAN relaxed the cells to zero pressure, though a cube keeps a shear stress of about 1 GPa, and aged them: it put a vacancy (neutral, and +2) or a proton at each O, or a hydride beside each metal atom, relaxed, undid that and relaxed again, and kept any form that was over 0.04 eV lower with no O–O or metal–metal bond. A wider search can still find lower ones. A sputtered or ALD film isn't made so, and its structure may differ.", "known_errors": "An initial-state shift can have the wrong sign beside a defect: in our first 450 or so defects, r²SCAN's hole added 0.4 to 1.0 eV at a hydroxyl, and took 0.3 to 1.0 eV from a metal with trapped electrons, 0.2 ± 0.1 from a hydride's metal and 0.1 ± 0.2 from an O beside a vacancy. Beside a charged defect that was alone, with no free carriers, the shifts would be roughly 0.2 eV higher for each positive charge and lower for each negative one, which can be 100% of them, and that isn't added. The few drawn atoms leave the zero of the shifts with a hole unsure by about 0.04 eV, or 8% of a shift of 0.5 eV. In five defects' cells, a cutoff of 600 eV or four k-points moved r²SCAN's shifts by at most 0.01 eV, or 2% of their mean size. Between gases, such shifts were within about 5% of those of PySCF with all electrons, though each metal had only two or three gases. No larger cell was tried, and no second code has repeated a film.", "lab_check": "Against hydroxyls' measured O 1s shifts in eight crystalline hydroxides and oxyhydroxides, r²SCAN's were 14% (0.16 eV) off on average, mostly too small, which passes our bar of 25%. LAK's and HSE06's were 12% off. In amorphous InGaZnO₄, ZnGa₂O₄ and ZnAl₂O₄, seven separations of O 1s from a metal's line, less the same in that metal's own oxide, were 92% (0.23 eV) off in r²SCAN, which misses that bar, though the sources themselves scatter by 0.1 to 0.3 eV. The shifts of metal–metal bonds in GaSe and InSe had the right sign and were 33% too small, but are too few for a test. No shift at a vacancy or a hydride was checked.", "series": "XPS shifts: oxygen vacancies in amorphous In–Ga–Zn oxide (In:Ga:Zn = 10:1:1)", "cell": {"name": "cell 7, site 121", "atoms_with_no_defect": "In60 Ga6 Zn6 O105", "side_Å": 13.43, "film's_density_g/cm³": 6.57}, "charge": "+2", "metals_about_the_vacant_site_in_the_perfect_film": "In4", "atoms_within_4_Å_of_the_defect_or_described_below,_by_their_numbers_in_this_cell,_xyz_in_Å": "the vacant site: 0.00 0.00 0.00; In 49: 2.12 -0.13 -0.29; O 83: 0.94 -0.16 -2.04; In 48: -0.69 -1.45 -1.78; In 41: -0.92 -1.21 1.85; O 124: -0.10 0.63 2.54; In 24: -1.98 1.72 -0.45; O 130: -1.48 -2.29 -0.05; O 82: -2.06 0.17 -1.80; O 102: 0.80 -2.26 1.36; O 113: -0.29 2.44 -1.43; O 84: -2.49 0.14 1.40; O 103: 2.53 -0.22 1.94; O 157: 2.79 1.80 -0.60; In 54: 0.26 1.51 -3.25; O 78: -1.96 2.82 1.31; O 146: 3.21 -1.81 -0.55; O 125: 0.80 -3.28 -1.58; Ga 61: 2.17 -1.96 2.57; In 5: -1.93 1.57 3.02; In 15: 1.52 3.45 -1.17; In 34: 1.62 1.39 3.33", "atoms": [{"line": "O 1s of atom 124", "is": "the most changed O within 4 Å", "neighbours_(and_how_many_O_each_metal_has)": "In at 2.04 Å (5 O), In at 2.11 Å (5 O), In at 2.14 Å (5 O)", "from_the_defect_Å": 2.62, "in_the_perfect_film": "In at 2.02 Å (5 O), In at 2.08 Å (5 O), In at 2.12 Å (6 O)", "moved_from_there_Å": 0.36, "initial-state_shift_in_r²SCAN_eV": -0.16, "of_which_the_change_from_the_perfect_film_eV": 0.51, "shift_with_the_hole_eV": {"r²SCAN": -0.21, "LAK": -0.2, "HSE06": -0.22}}, {"line": "In 3d of atom 41", "is": "the most changed metal within 4 Å", "neighbours": "O at 2.08, 2.12, 2.14, 2.17 and 2.26 Å; nearest metal Zn at 2.92 Å", "from_the_defect_Å": 2.4, "in_the_perfect_film": "O at 2.08, 2.12, 2.13, 2.18, 2.30 and 2.44 Å; nearest metal Zn at 3.00 Å", "moved_from_there_Å": 0.24, "initial-state_shift_in_r²SCAN_eV": 0.23, "of_which_the_change_from_the_perfect_film_eV": 0.65, "shift_with_the_hole_eV": {"r²SCAN": 0.2, "LAK": 0.2, "HSE06": 0.2}}], "other_atoms_within_4_Å": {"columns": "the atom (and its neighbours), its distance from the defect in Å, its initial-state shift in r²SCAN, and the change in that from the perfect film, in eV", "rows": ["In 49 (4 O, was 5 O) 2.14 0.81 0.57", "O 83 (In3, was In3Zn) 2.25 0.40 0.30", "In 48 (5 O, was 6 O) 2.39 0.17 0.32", "In 24 (5 O, was 6 O) 2.66 0.20 0.25", "O 130 (In4) 2.72 0.20 0.45", "O 82 (In3) 2.74 0.16 0.28", "O 102 (In2Ga) 2.76 0.17 0.50", "O 113 (In3) 2.84 -0.53 0.13", "O 84 (In3Zn) 2.86 -0.09 0.31", "O 103 (In2GaZn) 3.20 0.79 0.35", "O 157 (In3) 3.38 0.20 0.04", "In 54 (5 O) 3.59 0.19 0.28", "O 78 (In4) 3.68 0.10 0.00", "O 146 (In3) 3.73 -0.20 0.01", "O 125 (In3Ga) 3.73 -0.04 0.01", "Ga 61 (4 O) 3.89 0.14 0.26", "In 5 (5 O) 3.92 -0.19 0.14", "In 15 (5 O) 3.95 -0.30 0.01", "In 34 (5 O) 3.95 0.17 0.22"]}, "initial-state_shifts_in_r²SCAN_of_the_cell's_104_O": {"mean_change_from_the_perfect_film_of_the_12_within_4_Å_eV": 0.24, "greatest_eV": {"here": 1.05, "at_the_same_sites_in_the_perfect_film": 0.99}, "number_over_+0.8_eV": {"here": 1, "at_the_same_sites_in_the_perfect_film": 1}}, "rough_addition_to_the_shifts_beside_the_defect_if_it_were_alone,_with_no_background_or_free_carriers,_as_a_point_charge_in_the_film's_calculated_static_permittivity_eV": 0.34, "mean_seconds_for_one_hole_on_16_vCPUs,_with_the_last_two_starting_from_r²SCAN's_orbitals": {"the start in PBEsol": 204, "r²SCAN": 368, "LAK": 627, "HSE06": 2132}, "run_times": ["r²SCAN ground state, with core levels and field gradients, in VASP, 2 runs (176 to 177 atoms): 448 to 959 s each on 16 vCPUs (AMD EPYC).", "single points with a core hole in r²SCAN, then LAK, then HSE06, in VASP, 2 runs (176 atoms): 2,869 to 3,799 s each on 16 vCPUs (AMD EPYC).", "LAK ground state, with core levels and field gradients, in VASP (176 atoms): 728 s on 16 vCPUs (AMD EPYC).", "HSE06 ground state, with core levels and field gradients, in VASP (176 atoms): 3,580 s on 16 vCPUs (AMD EPYC)."]}